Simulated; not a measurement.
{"formula": "RaCrP2O7", "space_group": "P-1", "property": "band gap", "method": {"name": "HSE06, without phonons or spin–orbit coupling, but for the values that name the coupling", "program": "dft", "known_error": "In our tests on 44 magnetic insulators of 3d metals, HSE06 missed the measured gap, mostly an edge of absorption, by 0.7 eV on average, and was usually too wide."}, "notes": ["Whether the gap is direct is judged in the zone of the magnetic cell, which is twice as large as the crystal's primitive cell and folds its bands.", "Excitations within a partly filled d shell can absorb light far below this gap.", "That is with the moments along c, and is only an estimate, since a magnet's band edges may be other states in the two methods.", "The remaining notes are on the crystal's structure and ground state.", "Nearly all the compounds of Ra from which the hull is built are copies of like elements' compounds, so a missing competing phase is likelier than usual.", "r²SCAN+U can choose the wrong magnetic order, or give one to a crystal that really has none."], "structure": {"cell": {"a": 5.379, "b": 7.496, "c": 7.758, "alpha": 103.33, "beta": 90.35, "gamma": 93.69}, "sites": [["Ra", "2i", 0.2201, 0.2721, 0.4262], ["Cr", "2i", 0.2038, 0.1453, 0.9003], ["P", "2i", 0.2778, 0.6853, 0.9042], ["P", "2i", 0.2869, 0.7635, 0.2823], ["O", "2i", 0.0725, 0.8221, 0.9136], ["O", "2i", 0.0639, 0.8841, 0.2954], ["O", "2i", 0.2333, 0.5183, 0.7576], ["O", "2i", 0.2645, 0.6217, 0.091], ["O", "2i", 0.2773, 0.6529, 0.4219], ["O", "2i", 0.4673, 0.1201, 0.71], ["O", "2i", 0.4651, 0.2149, 0.0967]], "relaxed_in": "r²SCAN+U (U = 1 eV on Cr)", "starting_structure": "a guess, made by putting other elements into another crystal's structure, with its cell estimated from like compounds, by learned potentials and a fit to DFT's volumes"}, "values": {"band_gap_eV": 4.69, "gap_type": "indirect", "least_direct_gap_eV": 4.75, "band_gap_with_spin_orbit_eV": 4.69, "sizes_of_the_largest_moments_within_atomic_spheres_μB": {"Cr": 3.13}}, "ground_state": {"method": "r²SCAN+U", "program": "dft", "energy_above_hull_meV_per_atom": 0, "band_gap_eV": 2.91, "band_gap_with_spin_orbit_eV": 2.91, "magnetic_order": "antiferromagnetic"}, "notes_on_the_results": {"notes": ["Spin–orbit coupling doesn't change the gap in r²SCAN+U on this structure, and so is taken not to change HSE06's."]}, "run_times": {"this_property": ["HSE06 single point with band energies (44 atoms, 8 k-points, bands at 1 k-point, spin-polarised): 67 s on 32 vCPUs (Intel Xeon)."]}}